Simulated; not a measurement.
{"formula": "Pb0.738Ti0.262O2", "space_group": "P4_2/mnm", "property": "random alloy", "of": {"alloy": "Pb1-xTixO2", "x": 0.262}, "method": {"name": "r²SCAN on a special quasirandom cell of 126 atoms, at 0 K and without the entropy of mixing; the gap is HSE06's without spin–orbit coupling, self-consistent on one k-point, plus what a dense mesh adds in the end members, and with degenerate band edges averaged", "program": "The DFT code, and icet 4.0 for the arrangement", "known_error": "In our tests on seven alloys with a gap and no moments, whose interaction parameters were between 0 and 0.25 eV, those lay 0.03 eV from measured or fitted values on average, usually above."}, "notes": ["Those differ slightly, which adds to the error of any difference between the runs, and can by itself fail a check.", "The distances are means over each shared site's 6 nearest atoms.", "The formation energy is relative to fcc Pb, ω-Ti (lower in r²SCAN than its usual form) and O₂ molecules.", "The TiO₂ on the hull lies 14 meV per atom below its usual form, which is in space group P4_2/mnm (COD 9001681)."], "caution": "Some of these results are doubtful; see the notes after them.", "structure": {"cell": {"a": 4.881, "c": 3.291}, "sites": [[{"Pb": 0.738, "Ti": 0.262}, "2a", 0, 0, 0], ["O", "4f", 0.3065, 0.3065, 0]], "relaxed_in": "r²SCAN", "starting_structure": "one between the relaxed PbO2 and TiO2, both begun in the structure of PbO2, which is a measured one from the Crystallography Open Database"}, "values": {"band_gap_eV": null, "end_members_gaps_in_this_structure_eV": {"TiO2": 3.38}, "mixing_energy_meV_per_atom": 36.9, "interaction_parameter_eV_per_shared_site": 0.572, "formation_energy_eV_per_atom": -1.542, "density_g_per_cm3": 8.36, "volume_Å3_per_atom": 13.07, "volume_above_vegards_law_percent": 0.0, "mean_nearest_neighbour_distances_Å": {"Pb–O": 2.17, "Ti–O": 2.0}}, "ground_state": {"method": "r²SCAN", "program": "dft", "energy_above_hull_meV_per_atom": 41}, "notes_on_the_results": {"notes": ["Its gap in HSE06 has no value. Taken as they stand, this cell's levels give 1.37 eV, but that is 0.4 eV above the line between the end members' gaps, and so small a cell probably lacks the clusters that would narrow it. The rise could instead come from a band edge that is a different state in each end member.", "PbO2 has no gap in this structure.", "By a learned potential, TiO2 would distort in this structure and gain 1 meV per atom. Its energy and volume leave that out, while the alloy's cell was free to distort, so the mixing energy may be too low, and the departure from Vegard's law may be the distortion's.", "Among measured and predicted phases the hull is of PbO2 (P4_2/mnm) and TiO2 (I4_1/amd), and lies 4 meV per atom below the end members in this structure, from which the mixing energy is taken.", "The structure is the supercell's average, in PbO2's symmetry, and the atoms lie up to 0.35 Å from its sites. A learned potential took the relaxation's first steps, and DFT finished it."]}, "run_times": {"this_property": ["r²SCAN single point, 5 runs (6 atoms): from 4 s (432 k-points) to 6 s (980 k-points) on 4 vCPUs, summing to 25 s.", "r²SCAN relaxation (6 atoms, 192 k-points, 6 steps): 8 s on 4 vCPUs (Intel Xeon Platinum 8375C).", "r²SCAN single point with band energies, 6 runs (6 atoms): from 3 s (21 k-points, bands at 7 k-points) to 11 s (504 k-points, bands at 776 k-points) on 4 vCPUs, summing to 32 s.", "r²SCAN single point with band energies (126 atoms, 1 k-point, bands at 15 k-points): 3.0 min on 16 vCPUs (Intel Xeon).", "r²SCAN single point with density of states (6 atoms, 250 k-points, 2,000-point k-mesh for the density of states): 20 s on 4 vCPUs (AMD EPYC 7R43).", "r²SCAN+SOC single point with density of states (6 atoms, 250 k-points, 2,000-point k-mesh for the density of states): 44 s on 4 vCPUs (AMD EPYC 9R45).", "r²SCAN+SOC single point with band energies (6 atoms, 250 k-points, bands at 12 k-points): 3 s on one H100 GPU.", "r²SCAN+SOC single point with band energies, 2 runs (6 atoms, 21 k-points, bands at 7 k-points): 5 to 6 s each on 4 vCPUs (Intel Xeon).", "r²SCAN+SOC single point with band energies (126 atoms, 1 k-point, bands at 1 k-point): 75 s on 16 vCPUs (Intel Xeon).", "The learned potential PET-MAD, first guess at the structure, which DFT may not use (6 atoms): 11 s on 4 vCPUs (AMD EPYC).", "r²SCAN single point, 5 runs (6 atoms): from 3 s (168 k-points) to 14 s (90 k-points, spin-polarised) on 4 vCPUs (Intel Xeon), summing to 36 s.", "r²SCAN relaxation, 3 runs (6 atoms): from 7 s (90 k-points, 2 steps) to 8 s (54 k-points, 7 steps) on 4 vCPUs (Intel Xeon), summing to 23 s.", "r²SCAN relaxation (126 atoms, 2×2×2 k-mesh, 11 steps): 2.9 min on 16 vCPUs (AMD EPYC).", "r²SCAN single point with band energies, 2 runs (6 atoms, 144 k-points): 5 s (bands at 13 k-points) and 8 s (bands at 106 k-points) on 4 vCPUs (Intel Xeon).", "The learned potential PET-MAD, relaxations of the shaken end members, with the choice of their supercell (126 atoms): 67 s on 4 vCPUs (AMD EPYC).", "HSE06 single point with band energies (6 atoms, 250 k-points, bands at 7 k-points): 2.6 min on 16 vCPUs (Intel Xeon).", "HSE06 single point with band energies, 3 runs (6 atoms, bands at 7 k-points): from 6 s (21 k-points) to 21 s (200 k-points) on 16 vCPUs (Intel Xeon), summing to 36 s.", "icet and the learned potential PET-MAD, search for a special quasirandom structure, and its relaxation to start DFT from (126 atoms): 66 s on 4 vCPUs (AMD EPYC).", "HSE06 single point with unfolded bands, 2 runs (126 atoms, 1 k-point): 72 min (bands at 3 k-points) and 81 min (bands at 2 k-points) on 16 vCPUs (Intel Xeon).", "Together these used 44 vCPU-hours and 3 s of an H100.", "Of these, the runs added for a random alloy's supercell (methods run: r²SCAN, a learned potential, HSE06, r²SCAN+SOC) used 44 vCPU-hours.", "A calculation may also rest on runs that weren't added for it.", "Its runs, timed or not, include those on its pure end members."]}}